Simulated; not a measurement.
{"formula": "Zn2TeSe", "space_group": "I-42d", "property": "surface energy and band edges", "of": {"face": "(0 0 1)", "termination": "half a plane of Zn, with TeSe at 1.46 Å beneath it as cut"}, "method": {"name": "r²SCAN+rVV10 on a slab, with HSE06 for the band edges that are marked so", "program": "dft", "known_error": "In our tests on ten faces, ionisation energies were on average 0.4 eV off in HSE06 and 0.8 in r²SCAN, and up to 1.1 and 1.7 too low (MgO), and seven faces' affinities 0.3 and 0.4 eV off on average, and up to 0.9 and 1.2; the surface energy is untested."}, "notes": ["The cut leaves half of one plane on each side, and a face that ends in a whole plane can have very different values.", "The cut breaks 5.8 Zn–Se (2.46 Å) and 5.8 Zn–Te (2.62 Å) bonds per nm², for the two new faces together.", "The slab is bare and stoichiometric. A learned potential (PET-OMat) chose its cut and starting positions, from which r²SCAN+rVV10 relaxed it, with its middle held. A reconstruction may have been missed.", "The remaining notes are on the crystal's structure and ground state.", "The gap in r²SCAN+rVV10 is typically 20 to 30% too narrow, by our tests.", "With spin–orbit coupling a gap in r²SCAN+rVV10 is usually too narrow, so it needn't be nearer the real one than the gap without."], "caution": "Some of these results are doubtful; see the notes after them.", "structure": {"cell": {"a": 5.861, "c": 11.712}, "sites": [["Zn", "8d", 0.274, 0.25, 0.125], ["Te", "4a", 0, 0, 0], ["Se", "4b", 0, 0, 0.5]], "relaxed_in": "r²SCAN+rVV10", "starting_structure": "a calculated one from the Alexandria database", "slab": {"atoms": 32, "thickness_A": 23.4, "surface_cell": {"a": 5.86, "b": 5.86, "gamma": 90.0}}}, "values": {"surface_energy_J_per_m2": 0.62, "ionisation_energy_eV": 5.35, "electron_affinity_eV": 3.58, "ionisation_energy_hse06_eV": 5.61, "electron_affinity_hse06_eV": 3.33, "gap_at_face_eV": 1.77, "tensile_surface_stress_averaged_over_directions_N_per_m": 0.0, "outer_atoms_move_out_from_slab_middle_A": {"Zn": -1.27}}, "ground_state": {"method": "r²SCAN+rVV10", "program": "dft", "energy_above_hull_meV_per_atom": 14, "magnetic_order": "none"}, "notes_on_the_results": {"notes": ["Relaxing moves Zn atoms by up to 1.3 Å, so the values are of a face that has rearranged, and may no longer end as it was cut.", "The values leave out spin–orbit coupling, which takes the crystal's gap from 1.77 to 1.58 eV, and can move both band edges.", "The remaining notes are on the crystal's structure and ground state.", "Learned potentials relaxed some other structures of this formula and put them higher, and DFT didn't calculate them, so one may still be lower."]}, "run_times": {"this_property": ["The learned potential PET-OMat, first guess at the structure, which DFT may not use (8 atoms): 8 s on 4 vCPUs (AMD EPYC).", "The learned potential PET-OMat, screening and relaxations of candidate slabs, 3 runs (at most 128 atoms): from 68 s (1 face) to 3.0 min (13 faces) on 16 vCPUs, summing to 5.4 min.", "r²SCAN+rVV10 relaxation in a fixed cell, 6 runs (cell with vacuum): from 22 s (32 atoms, 9 k-points, 4 steps) to 51 s (64 atoms, 3 k-points, 4 steps) on 16 vCPUs (AMD EPYC), summing to 3.2 min.", "r²SCAN+rVV10 single point, 6 runs: from 9 s (8 atoms, 54 k-points) to 43 s (24 atoms, 9 k-points, cell with vacuum) on 4 vCPUs (AMD EPYC), summing to 2.4 min.", "r²SCAN+rVV10 single point, 6 runs (cell with vacuum): from 18 s (40 atoms, 3 k-points) to 55 s (64 atoms, 8 k-points) on 16 vCPUs (AMD EPYC), summing to 3.0 min.", "r²SCAN+rVV10 single point with band energies, 3 runs (cell with vacuum): from 59 s (32 atoms, 16 k-points, bands at 28 k-points) to 2.5 min (64 atoms, 8 k-points, bands at 18 k-points) on 16 vCPUs (AMD EPYC), summing to 4.7 min.", "r²SCAN+rVV10 single point with band energies, 2 runs (8 atoms, bands at 1 k-point): 7 s (32 k-points) and 8 s (75 k-points) on 4 vCPUs (AMD EPYC).", "HSE06 single point with band energies (8 atoms, 75 k-points, bands at 1 k-point): 33 s on 16 vCPUs (AMD EPYC).", "HSE06 single point, 3 runs (cell with vacuum): from 5.8 min (24 atoms, 4 k-points) to 39 min (40 atoms, 3 k-points) on 16 vCPUs (AMD EPYC), summing to 51 min.", "Together these used 18 vCPU-hours.", "These runs were for 3 cuts of its faces together."]}}